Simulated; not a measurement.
{"formula": "BaMo4O8(PO4)2", "space_group": "I-42m", "property": "relaxed structure and formation energy", "method": {"name": "r²SCAN", "program": "dft", "known_error": "On oxides and halides in our tests, it missed measured formation enthalpies by 0.07 eV per atom and volumes by 1% on average. Its competing phases and elements may have used any of our builds. Put on one zero, their energies agreed within 0.13 meV per atom in nine of ten, but about one magnetic run in fifty ended in another state."}, "notes": ["A learned potential took the relaxation's first steps, and DFT finished it. No distortion of lower symmetry was looked for, except any that an order of spins or orbitals brings, so the crystal may be unstable against one.", "The hull is built from a list of measured and predicted phases of these elements, in the same method. Most of those were relaxed by a learned potential and then loosely by DFT, which in a few left the potential's cell as it was.", "In our tests the cohesive energies of 22 transition metals missed by 0.4 eV per atom on average, and a compound carries its elements' errors in proportion.", "A label such as O1 counts that element's sites, in the structure's order.", "The formation energy is relative to bcc Ba, bcc Mo, black P (measured enthalpies usually start from red P or else from white P, which lies higher) and O₂ molecules.", "Our list of phases has no other structure of this formula, so none was compared.", "The gap in r²SCAN is typically 20 to 30% too narrow, by our tests."], "structure": {"cell": {"a": 7.475, "c": 11.254}, "sites": [["Ba", "2a", 0, 0, 0], ["Mo", "8i", 0.1219, 0.1219, 0.3697], ["P", "4c", 0, 0.5, 0], ["O", "8i", 0.1291, 0.1291, 0.5865], ["O", "8i", 0.1411, 0.1411, 0.2211], ["O", "16j", 0.1144, 0.3744, 0.9222]], "relaxed_in": "r²SCAN", "before_relaxation": {"source": "a measured one from the Crystallography Open Database", "space_group": "I-42m", "cell": {"a": 7.475, "c": 11.156}, "sites": [["Ba", "2a", 0, 0, 0], ["Mo", "8i", 0.1232, 0.1232, 0.3708], ["P", "4c", 0, 0.5, 0], ["O", "8i", 0.1296, 0.1296, 0.5872], ["O", "8i", 0.1409, 0.1409, 0.2207], ["O", "16j", 0.1127, 0.3742, 0.9217]]}}, "values": {"formation_energy_eV_per_atom": -2.376, "energy_above_hull_meV_per_atom": 0, "cohesive_energy_eV_per_atom": 5.71, "band_gap_eV": 2.32, "gap_is_direct": false, "least_direct_gap_eV": 2.35, "density_g_per_cm3": 4.43, "volume_Å3_per_atom": 13.67, "magnetic_order": "none", "dimensions_of_bonding": 3, "is_polar": false, "nearest_neighbours_Å": {"P–O": 1.54, "Mo–O": 1.69, "Ba–O": 2.9}, "neighbours": {"Ba": "12 O (4 at 2.90 and 8 at 3.05 Å)", "Mo": "6 O (1 at 1.69, 4 at 1.94 to 2.06 and 1 at 2.44 Å) and 1 Mo at 2.58 Å [MoO₆ octahedron, uneven bonds, angles 72 to 109°]", "P": "4 O at 1.54 Å", "O1": "3 Mo (2 at 1.94 and 1 at 2.44 Å, the nearest two 83° apart)", "O2": "1 Mo at 1.69 Å and 1 Ba at 2.90 Å", "O3": "1 P at 1.54 Å, 1 Mo at 2.06 Å (P–O–Mo 133°) and 1 Ba at 3.05 Å"}, "lowest_mixture_of_other_formulas": [{"formula": "Ba3Mo2O2(PO4)4", "space_group": "P-1", "share_of_atoms": 0.391, "formation_energy_eV_per_atom": -2.702, "structure_is_from": "the Materials Project"}, {"formula": "Mo3O6(P2O7)", "space_group": "Pnma", "share_of_atoms": 0.261, "formation_energy_eV_per_atom": -2.214, "structure_is_by_analogy": true}, {"formula": "Mo4O11", "space_group": "P2_1/c", "share_of_atoms": 0.217, "formation_energy_eV_per_atom": -2.113, "structure_is_from": "OQMD"}, {"formula": "MoO2", "space_group": "P2_1/c", "share_of_atoms": 0.13, "formation_energy_eV_per_atom": -2.11, "structure_is_from": "the Materials Project"}], "energy_above_that_mixture_meV_per_atom": -6}, "measured": ["Measured at an unlisted temperature: a = 7.475 Å and c = 11.156 Å (Borel et al., Journal of Solid State Chemistry, 1994; COD 1001611). The relaxed volume is 0.9% larger. In the measured cell, the relaxed fractional coordinates put every atom within 0.02 Å of its measured place.", "Measured: volume 13.55 Å³/atom (diffraction)."], "notes_on_the_results": {"notes": ["Through its 12 O, Ba shares edges with 4 Mo and 4 P, and corners with 4 Mo. Through its 6 O, Mo shares edges with 1 Ba and 3 Mo, and corners with 1 Ba and 2 P. Through its 4 O, P shares edges with 2 Ba, and corners with 4 Mo.", "The relaxed crystal is itself among the listed phases, one from the Materials Project, and the Materials Project or the COD lists a sample in its space group.", "No moments survive from a start with parallel spins.", "The band gap is indirect, from the zone-boundary point k = (0.5, 0.5, 0.5) to a point near k = (0.45, 0, 0). The least direct gap lies at the zone-boundary point k = (0.5, 0.5, 0). Here k is in the reciprocal axes of the conventional cell."]}, "run_times": {"relaxation_and_ground_state": ["r²SCAN single point, 2 runs (23 atoms): 19 s (3×3×3 k-mesh, spin-polarised) and 23 s (5×5×5 k-mesh) on 4 vCPUs (AMD EPYC).", "r²SCAN relaxation (23 atoms, 3×3×3 k-mesh, 6 steps): 22 s on 4 vCPUs (AMD EPYC).", "r²SCAN single point with band energies, 2 runs (23 atoms, 3×3×3 k-mesh): 12 s (bands at 43 k-points) and 12 s (bands at 32 k-points) on 16 vCPUs (AMD EPYC).", "Together these used 11 vCPU-minutes."]}}